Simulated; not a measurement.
{"formula": "Zr6Rh7Al16", "space_group": "Fm-3m", "property": "orbital make-up of the electronic states", "method": {"name": "r²SCAN, with Löwdin's projections of the states", "program": "our DFT code", "known_error": "In our tests on 61 crystals, our DFT code and VASP agreed within 0.05 eV on a centre and 1 point on a share nine times in ten, but another choice of orbitals often changes a share by 10 to 60% of itself, and typically moves a centre by 0.1 eV, or by 0.3 for an early metal's d and 0.7 for a metal's p."}, "notes": ["Our DFT code projects the states on free atoms' orbitals, made orthogonal by Löwdin's method, and our own script averages over energy, so counts and shares are approximate.", "A shell's centre is the mean energy of the middle 80% of its filled states, over all its element's atoms, and its marks are the means around their 10% and 90% points. Its count includes its share of the bonds, so a formally empty shell has one too.", "Energies are from the Fermi level, and states are counted down to −12 eV, or −17 for Zr 4d and Al 3p. A shell may have gaps between its marks, so its centre is a mean and needn't be a level. Weight in a distant band can pull a mark far out, and the centre too.", "Densities of states are of both spins, and are converged to about 5%, except beside narrow peaks and in dips. Those at the Fermi level are averaged over about 0.1 eV, so beside a steep edge they take in its tail.", "The rest of the states lies in shells that aren't named, such as most elements' outer s, or in no orbital, as between the atoms. Most metals' empty p shells aren't projected on, so their neighbours' counts and shares take in part of that weight."], "caution": "The crystal's structure or ground state is in some doubt; see the notes after the results.", "values": {"filled_shells": {"Zr 4d": {"electrons_per_atom": 3.1, "centre_eV": -1.69, "lower_mark_eV": -4.9, "upper_mark_eV": -0.2}, "Rh 4d": {"electrons_per_atom": 8.5, "centre_eV": -3.02, "lower_mark_eV": -4.9, "upper_mark_eV": -1.3}, "Al 3p": {"electrons_per_atom": 2.2, "centre_eV": -3.52, "lower_mark_eV": -7.4, "upper_mark_eV": -0.6}}, "states_at_the_fermi_level_per_eV_per_atom": 0.49, "mean_states_per_eV_per_atom_in_ranges_from_the_fermi_level": {"−1.5 to 0 eV": 0.63, "−0.3 to 0 eV": 0.67, "0 to 0.3 eV": 0.43, "0 to 1.5 eV": 0.29}, "shares_at_the_fermi_level_percent": {"Zr 4d": 41, "Al 3p": 29, "Rh 4d": 21, "the rest": 9}, "states_at_the_fermi_level_per_eV_per_atom_of_its_element": {"Zr 4d": 0.97, "Rh 4d": 0.43, "Al 3p": 0.25}}, "structure": {"cell": {"a": 12.273}, "sites": [["Zr", "24e", 0.3102, 0, 0], ["Rh", "4a", 0, 0, 0], ["Rh", "24d", 0, 0.25, 0.25], ["Al", "32f", 0.1195, 0.1195, 0.1195], ["Al", "32f", 0.3355, 0.3355, 0.3355]], "relaxed_in": "r²SCAN", "starting_structure": "a calculated one from the Materials Project"}, "ground_state": {"method": "r²SCAN", "program": "our DFT code", "energy_above_hull_meV_per_atom": 0, "magnetic_order": "ferromagnetic", "kind_of_order_is_decided_in_this_method": false}, "notes_on_the_results": {"notes": ["Within 1.5 eV of the Fermi level the density of states, per eV and atom and averaged over about 0.1 eV, is highest (0.80) at −1.40 eV. It stays above half of that from −2.03 to +0.33 eV, which reaches beyond those 1.5 eV. Within 1.5 eV of the Fermi level it is lowest (0.11) at +1.20 eV.", "The remaining notes are on the crystal's structure and ground state.", "The magnetic order is undecided, since a rougher run with opposed spins, which are slight within the atomic spheres, ended near or below parallel spins and wasn't followed up. DFT often gives a metal weak moments that the real one lacks, so this one's may not be real."]}, "run_times": {"this_property": ["Our DFT code, r²SCAN single point with density of states (29 atoms, 5×5×5 k-mesh, 10×10×10 k-mesh for the density of states, spin-polarised): 57 s on 16 vCPUs (AMD EPYC)."]}}